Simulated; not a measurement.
{"formula": "CaNH", "space_group": "Pnma", "property": "spin–orbit splittings at the band edges", "method": {"name": "r²SCAN with spin–orbit coupling", "program": "dft", "known_error": "In our tests on 11 semiconductors with no atom heavier than tellurium, r²SCAN's split-off energies were typically 5% under the measured ones (in Carrier and Wei, arXiv:cond-mat/0403409), while its gaps are usually too narrow, and its spin splittings have had only one test against measurement (Sakano et al., arXiv:1205.3005)."}, "notes": ["The bands, and so the gap, were made self-consistent with spin–orbit coupling, with no atom moved.", "The crystal has an inversion, which with time reversal keeps every level twofold, so no band's spins are split.", "The remaining notes are on the crystal's structure and ground state.", "The gap in r²SCAN is typically 20 to 30% too narrow, by our tests."], "values": {"r²SCAN_gap_without_the_coupling_eV": 1.95, "r²SCAN_gap_with_the_coupling_eV": 1.95, "valence_top_at": "Γ", "conduction_bottom_at": "Γ", "valence_spin_splitting_meV": 0, "valence_spin_splitting_coefficient_α_eV_Å": 0, "conduction_spin_splitting_meV": 0, "conduction_spin_splitting_coefficient_α_eV_Å": 0}, "structure": {"cell": {"a": 5.058, "b": 4.823, "c": 6.039}, "sites": [["Ca", "4c", 0.2474, 0.25, 0.0661], ["N", "4c", 0.2488, 0.25, 0.4462], ["H", "4c", 0.2333, 0.25, 0.617]], "relaxed_in": "r²SCAN", "starting_structure": "a calculated one from the Alexandria database"}, "ground_state": {"method": "r²SCAN", "program": "dft", "energy_above_hull_meV_per_atom": 0, "magnetic_order": "none"}, "notes_on_the_results": {"notes": ["Without the coupling, neither edge is a threefold level that lies clear of the other bands, so no split-off energy is given."]}, "run_times": {"this_property": ["r²SCAN+SOC single point with band energies (12 atoms, 72 k-points, with a search for the band edges over many further k-points): 9 s on 16 vCPUs (Intel Xeon)."]}}